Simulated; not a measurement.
{"formula": "Hf5Ge3P", "space_group": "P6_3/mcm", "property": "electric field gradients and quadrupole couplings", "method": {"name": "r²SCAN", "program": "dft", "known_error": "In our tests on 74 crystals, 83 quadrupole couplings of various elements lay typically 10% from the measured ones, and within 25% four times in five, though small ones can be far off."}, "notes": ["The gradients are for atoms at rest. Vzz is the tensor's principal value of largest size. A coupling is the size of eQVzz/h, for the isotope's tabulated quadrupole moment Q (Stone, IAEA, INDC(NDS)-0833, 2021). A site's number counts its element's sites in the structure's order.", "Spin–orbit coupling is left out, which can move the gradients at and beside Hf. In our tests it moved some heavy elements' by next to nothing, and Bi's in Bi₂Se₃ by over half."], "caution": "Some of these results are doubtful; see the notes after them.", "structure": {"cell": {"a": 8.109, "c": 5.693}, "sites": [["Hf", "4d", "1/3", "2/3", 0], ["Hf", "6g", 0.2622, 0, 0.25], ["Ge", "6g", 0.6027, 0, 0.25], ["P", "2b", 0, 0, 0]], "relaxed_in": "r²SCAN", "starting_structure": "a guess, made by putting other elements into a known structure and scaling its cell"}, "values": {"sites": {"Hf1": {"Vzz_1e21_V_per_m2": -1.1, "asymmetry": 0.0, "isotope": "177Hf", "quadrupole_coupling_size_MHz": 89.8, "highest_NQR_line_MHz": 19.2}, "Hf2": {"Vzz_1e21_V_per_m2": 10.1, "asymmetry": 0.61, "isotope": "177Hf", "quadrupole_coupling_size_MHz": 820, "highest_NQR_line_MHz": 169}, "Ge": {"Vzz_1e21_V_per_m2": 6.97, "asymmetry": 0.58, "Vzz_axis": "along c", "isotope": "73Ge", "quadrupole_coupling_size_MHz": 33.1, "highest_NQR_line_MHz": 5.36}, "P": {"Vzz_1e21_V_per_m2": 3.99, "asymmetry": 0.0}}}, "ground_state": {"method": "r²SCAN", "program": "dft", "energy_above_hull_meV_per_atom": 3, "magnetic_order": "none"}, "notes_on_the_results": {"notes": ["By Löwdin's projections, Ge's p orbital along the axis of Vzz holds 0.98 electrons, and the two across it 1.07 each on average. These counts move charge from anions to cations, so they compare only between sites with like neighbours, and to about 0.03 electron. In our tests an imbalance of under 0.2 electron followed the gradient poorly.", "At Hf1, Hf2 and P, a coarser mesh of k-points may change the gradient by up to a quarter, or by 0.04 × 10²¹ V/m² where it is small."]}, "run_times": {"this_property": ["r²SCAN single point with electric field gradients (18 atoms, 704 k-points): 51 s on 16 vCPUs (Intel Xeon).", "r²SCAN single point with electric field gradients (18 atoms, 324 k-points): 65 s on 4 vCPUs (Intel Xeon).", "r²SCAN single point (18 atoms, 324 k-points): 99 s on 4 vCPUs (Intel Xeon).", "Together these used 25 vCPU-minutes."]}}